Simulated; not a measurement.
{"formula": "Mn3O4", "space_group": "I4_1/amd", "property": "the gap and the moments in a hybrid functional", "method": {"name": "a hybrid functional, starting from the crystal as relaxed in r²SCAN+U (U = 1.7 eV on Mn)", "program": "dft", "settings": {"hybrid": "B3LYP"}, "run_in": "B3LYP", "as_run": ["The DFT code calculated the crystal as relaxed in r²SCAN+U, with no atom moved and in its magnetic order, in B3LYP, which has 20% exact exchange at every range, with parameters fitted to molecules."], "in_general": "Bands and any moments are made self-consistent in the hybrid from the ground state's magnetic order, with atoms held and without spin–orbit coupling. The less a crystal screens, the more exact exchange it needs. In our tests against 125 nonmagnetic solids' measured gaps, HSE06 was mostly nearer where PBE0 gave under 5 eV, which averaged 0.5 too wide. PBE0 was nearer above. Beyond 6.5 eV both fell short. The DFT code gives the levels and the moments, and our own scripts find the band edges among them."}, "notes": ["The DFT code calculated the crystal as relaxed in r²SCAN+U, with no atom moved and in its magnetic order, in B3LYP, which has 20% exact exchange at every range, with parameters fitted to molecules."], "structure": {"origin_choice": 2, "cell": {"a": 5.78, "c": 9.48}, "sites": [["Mn", "4a", 0, 0.75, 0.125], ["Mn", "8d", 0, 0, 0.5], ["O", "16h", 0, 0.0277, 0.258]], "relaxed_in": "r²SCAN+U (U = 1.7 eV on Mn)", "starting_structure": "a measured one from the Crystallography Open Database"}, "values": {"band_gap_by_B3LYP_in_eV": 3.04}, "notes_on_the_results": {"notes": ["Band gap (B3LYP): 3.04 eV, indirect, from a point near k = (0.38, 0.34, 0.49) to a point near k = (0.5, 0.5, 0.36). At their nearest, the two edges' k-points lie 0.24 Å⁻¹ apart. The least direct gap is 3.06 eV, at a point near k = (0.5, 0.5, 0.36). r²SCAN+U's own gap is 1.44 eV, and its least direct gap is 1.47 eV. Here k is in the reciprocal axes of the conventional cell.", "Moments in B3LYP: Mn1 4.02 (4.03 before), Mn2 3.29 (3.35 before) μB, with a net moment of 0.00 μB per formula unit."]}, "run_times": {"this_calculation": ["B3LYP single point with band energies (14 atoms, 4×4×4 k-mesh, bands at 4 k-points, spin-polarised): 6.1 min on 16 vCPUs (Intel Xeon)."]}}